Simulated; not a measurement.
{"formula": "La3SbSe6", "space_group": "Cmc2_1", "property": "surface energy and band edges", "of": {"face": "(1 1 0)", "termination": "Se, with La at 0.66 Å beneath it as cut"}, "method": {"name": "r²SCAN+rVV10 on a slab", "program": "dft"}, "notes": ["The cut parts a slightly buckled plane of atoms, and a face that ends in the whole plane can have very different values.", "The cut breaks 11.9 La–Se (3.05 to 3.24 Å) and 3.0 Sb–Se (3.29 Å) bonds per nm², for the two new faces together.", "The slab is bare and stoichiometric. A learned potential (PET-OMat) chose its cut and starting positions, from which r²SCAN+rVV10 relaxed it.", "The values leave out spin–orbit coupling.", "The remaining notes are on the crystal's structure and ground state.", "The gap in r²SCAN+rVV10 is typically 20 to 30% too narrow, by our tests."], "caution": "Some of these results are doubtful; see the notes after them.", "structure": {"cell": {"a": 11.512, "b": 14.414, "c": 7.29}, "sites": [["La", "4a", 0, 0.098, 0], ["La", "8b", 0.1837, 0.3997, 0.0967], ["Sb", "4a", 0, 0.3242, 0.6155], ["Se", "4a", 0, 0.2663, 0.2505], ["Se", "4a", 0, 0.49, 0.8537], ["Se", "8b", 0.1643, 0.0294, 0.2967], ["Se", "8b", 0.1649, 0.2398, 0.801]], "relaxed_in": "r²SCAN+rVV10", "starting_structure": "a calculated one from the Alexandria database", "slab": {"atoms": 40, "thickness_A": 18.0, "surface_cell": {"a": 7.29, "b": 9.22, "gamma": 90.0}}}, "values": {"surface_energy_J_per_m2": null, "ionisation_energy_eV": null, "electron_affinity_eV": null}, "ground_state": {"method": "r²SCAN+rVV10", "program": "dft", "energy_above_hull_meV_per_atom": 63, "magnetic_order": "none"}, "notes_on_the_results": {"notes": ["More than 3.5 Å below the face, neighbouring atoms move 0.5 Å against each other as the slab relaxes, so it may no longer be a piece of this crystal. So its figures are unreliable, and none is given as a value."], "on_the_method": {"known_error": "None applies, since it gives no value."}}, "run_times": {"this_property": ["The learned potential PET-OMat, first guess at the structure, which DFT may not use (20 atoms): 7 s on 4 vCPUs (Intel Xeon).", "The learned potential PET-OMat, screening and relaxations of candidate slabs, 3 runs (at most 128 atoms): from 55 s (1 face) to 5.1 min (13 faces) on 16 vCPUs, summing to 8.0 min.", "r²SCAN+rVV10 single point, 13 runs: from 13 s (40 atoms, 10 k-points) to 3.8 min (40 atoms, 195 k-points) on 16 vCPUs, summing to 11 min.", "r²SCAN+rVV10 single point, 3 runs (20 atoms): from 23 s (3×3×3 k-mesh) to 47 s (30 k-points) on 4 vCPUs (AMD EPYC), summing to 1.7 min.", "r²SCAN+rVV10 single point (120 atoms, 15 k-points, cell with vacuum): 7.9 min on 32 vCPUs (Intel Xeon).", "r²SCAN+rVV10 relaxation in a fixed cell, 6 runs (cell with vacuum): from 34 s (40 atoms, 4 k-points, 6 steps) to 97 s (60 atoms, 4 k-points, 8 steps) on 16 vCPUs, summing to 5.6 min.", "r²SCAN+rVV10 single point with band energies, 2 runs (60 atoms, cell with vacuum): 1.8 min (4 k-points, bands at 10 k-points) and 2.2 min (6 k-points, bands at 14 k-points) on 16 vCPUs (AMD EPYC).", "r²SCAN+rVV10 single point with band energies, 2 runs (20 atoms, bands at 1 k-point): 25 s (3×3×3 k-mesh) and 32 s (36 k-points) on 4 vCPUs (AMD EPYC).", "HSE06 single point with band energies (20 atoms, 36 k-points, bands at 7 k-points): 59 s on 32 vCPUs (AMD EPYC).", "HSE06 single point, 2 runs (40 atoms, 4 k-points, cell with vacuum): 2.2 to 2.5 min each on 16 vCPUs.", "Together these used 14 vCPU-hours.", "These runs were for 5 cuts of its faces together."]}}